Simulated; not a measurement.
{"formula": "SrAsO3", "space_group": "Cm", "property": "effective masses", "method": {"name": "r²SCAN without spin–orbit coupling or phonons, as the bare bands' conductivity masses, averaged over each edge's carriers at 300 K", "program": "The DFT code and BoltzTraP2 26.3.1", "known_error": "We have no test on bands as narrow as its holes', whose masses depend strongly on the functional, and whose real carriers often hop as small polarons, while in our tests the electrons' masses of 12 semiconductors were 8% off HSE06's."}, "notes": ["A carrier's mass is the harmonic mean over directions.", "The distance to the next band is the least at one k-point, among the states within 0.1 eV of the edge.", "Values are capped at 50 mₑ. A heavier mass is only rough, and the interpolation's noise can make it far too light.", "Coordinates of k are in the reciprocal axes of the conventional cell.", "The remaining notes are on the crystal's structure and ground state.", "The gap in r²SCAN is typically 20 to 30% too narrow, by our tests."], "values": {"electron_mass_mₑ": 1.4, "electron_masses_by_direction_mₑ": {"at 6° from the normal to the ab plane": 0.8, "at 6° from a": 1.7, "along b": 4.0}, "electron_density_of_states_mass_mₑ": 2.5, "effective_density_of_conduction_states_at_300_K_per_cm3": 9.9e+19, "conduction_bottom_at": "near k = (0.38, 0, 0)", "distance_to_the_next_conduction_band_eV": 0.72, "hole_mass_mₑ": 3.3, "hole_masses_by_direction_mₑ": {"along c": 1.1, "normal to the bc plane": "over 50", "along b": "over 50"}, "hole_density_of_states_mass_mₑ": 12, "effective_density_of_valence_states_at_300_K_per_cm3": 9.9e+20, "valence_top_at": "zone-boundary point k = (1, 0, −0.5)", "distance_to_the_next_valence_band_eV": 1.3}, "structure": {"cell": {"a": 8.341, "b": 10.577, "c": 4.368, "beta": 121.7}, "sites": [["Sr", "4b", 0, 0.2081, 0], ["As", "2a", 0.2561, 0, 0.6725], ["As", "2a", 0.6808, 0, 0.3189], ["O", "2a", 0.1246, 0, 0.2238], ["O", "2a", 0.494, 0, 0.8123], ["O", "4b", 0.2254, 0.1431, 0.8041], ["O", "4b", 0.2964, 0.3645, 0.3097]], "relaxed_in": "r²SCAN", "starting_structure": "a calculated one from the Alexandria database"}, "ground_state": {"method": "r²SCAN", "program": "dft", "energy_above_hull_meV_per_atom": 123, "magnetic_order": "none"}, "notes_on_the_results": {"notes": ["Holes, whose edge lies at the zone-boundary point k = (1, 0, −0.5): 1.11 mₑ along c, 150 normal to the bc plane and 920 along b, with a harmonic mean of 3.31. Their density-of-states mass, with all bands and valleys, is 11.6 mₑ. At the edge's own wavevector, the next band lies 1.44 eV lower. Among the states within 0.1 eV of the edge, that vertical distance falls to about 1.30 eV."]}, "run_times": {"this_property": ["r²SCAN single point with band energies, 2 runs (10 atoms, 60 k-points): 6 s (bands at 2 k-points) and 34 s (bands at 110 k-points) on 4 vCPUs.", "r²SCAN single point with band energies, 4 runs (10 atoms, 60 k-points): from 10 s (bands at 298 k-points) to 21 s (bands at 320 k-points) on 16 vCPUs, summing to 59 s.", "BoltzTraP2, band interpolation and Boltzmann transport (10 atoms, 2 bands, 633 irreducible k-points): 7 s on 4 vCPUs (AMD EPYC).", "Together these used 19 vCPU-minutes."]}}